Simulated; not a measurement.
{"formula": "Cr3C", "space_group": "Pnma", "property": "orbital make-up of the electronic states", "method": {"name": "r²SCAN, with Löwdin's projections of the states", "program": "our DFT code", "known_error": "In our tests on 61 crystals, our DFT code and VASP agreed within 0.05 eV on a centre and 1 point on a share nine times in ten, but another choice of orbitals often changes a share by 10 to 60% of itself, and typically moves a centre by 0.1 eV, or by 0.3 for an early metal's d and 0.7 for a metal's p."}, "notes": ["Our DFT code projects the states on free atoms' orbitals, made orthogonal by Löwdin's method, and our own script averages over energy, so counts and shares are approximate.", "A shell's centre is the mean energy of the middle 80% of its filled states, over all its element's atoms, and its marks are the means around their 10% and 90% points. Its count includes its share of the bonds, so a formally empty shell has one too.", "Energies are from the Fermi level, and states are counted down to −17 eV. A shell may have gaps between its marks, so its centre is a mean and needn't be a level. Weight in a distant band can pull a mark far out, and the centre too.", "Densities of states are of both spins, and are converged to about 5%, except beside narrow peaks and in dips. Those at the Fermi level are averaged over about 0.1 eV, so beside a steep edge they take in its tail.", "The rest of the states lies in shells that aren't named, such as most elements' outer s, or in no orbital, as between the atoms. Most metals' empty p shells aren't projected on, so their neighbours' counts and shares take in part of that weight.", "The remaining notes are on the crystal's structure and ground state.", "r²SCAN puts the magnetic metals Cr, Fe and Co too low in energy beside many of their compounds, so one that has been made can seem unstable, most of all where that element is among its competing phases.", "r²SCAN can give a metal moments that are too large, or that the real one lacks, and can choose the wrong order."], "values": {"filled_shells": {"Cr 3d": {"electrons_per_atom": 5.1, "centre_eV": -2.44, "lower_mark_eV": -5.6, "upper_mark_eV": -0.5}, "C 2p": {"electrons_per_atom": 3.3, "centre_eV": -5.2, "lower_mark_eV": -6.7, "upper_mark_eV": -2.8}}, "states_at_the_fermi_level_per_eV_per_atom": 0.6, "mean_states_per_eV_per_atom_in_ranges_from_the_fermi_level": {"−1.5 to 0 eV": 0.87, "−0.3 to 0 eV": 0.73, "0 to 0.3 eV": 0.58, "0 to 1.5 eV": 0.97}, "shares_at_the_fermi_level_percent": {"Cr 3d": 92, "C 2p": 3, "the rest": 5}, "states_at_the_fermi_level_per_eV_per_atom_of_its_element": {"Cr 3d": 0.74, "C 2p": 0.063}}, "structure": {"cell": {"a": 5.195, "b": 6.581, "c": 4.559}, "sites": [["Cr", "4c", 0.0272, 0.25, 0.1538], ["Cr", "8d", 0.1764, 0.0571, 0.6594], ["C", "4c", 0.3744, 0.25, 0.9326]], "relaxed_in": "r²SCAN", "starting_structure": "a calculated one from the Materials Project"}, "ground_state": {"method": "r²SCAN", "program": "our DFT code", "energy_above_hull_meV_per_atom": 113, "magnetic_order": "ferrimagnetic"}, "notes_on_the_results": {"notes": ["Within 1.5 eV of the Fermi level the density of states, per eV and atom and averaged over about 0.1 eV, is highest (1.18) at +1.45 eV. Within 1.5 eV of the Fermi level it is lowest (0.54) at +0.10 eV."]}, "run_times": {"this_property": ["Our DFT code, r²SCAN single point with density of states (16 atoms, 336 k-points, 1,950-point k-mesh for the density of states, spin-polarised): 70 s on 16 vCPUs (AMD EPYC)."]}}